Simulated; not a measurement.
{"formula": "YbCoIn5", "space_group": "P4/mmm", "property": "plasma frequency and Fermi velocity", "method": {"name": "r²SCAN", "program": "The DFT code and BoltzTraP2 26.3.1", "known_error": "In our tests on 28 metals, its plasma frequencies missed the measured ones by 13% in the median and were mostly too high, most of all in the magnets Fe and FeSn, at 1.7 and 2.6 times the measured."}, "notes": ["BoltzTraP2 interpolated the bands from 450 irreducible k-points. The sums over the Fermi surface are at 300 K, without spin–orbit coupling. The plasma frequency is Drude's, unscreened. All electrons are taken to have one mean free path λ, which isn't calculated. Correlations that make electrons heavier are left out.", "These are the figures of the magnetic order that is given, and can change much with that order.", "The remaining notes are on the crystal's structure and ground state.", "r²SCAN binds trivalent Yb too weakly, by about 0.6 eV for each Yb atom beyond its usual error, and divalent YbCl₂ by 0.4, in our tests against measurement. It also puts Yb's filled 4f levels too high, which narrows the gap of a compound of divalent Yb or closes it."], "caution": "The crystal's structure or ground state is in some doubt; see the notes after the results.", "structure": {"cell": {"a": 4.561, "c": 7.413}, "sites": [["Yb", "1a", 0, 0, 0], ["Co", "1b", 0, 0, 0.5], ["In", "1c", 0.5, 0.5, 0], ["In", "4i", 0, 0.5, 0.3044]], "relaxed_in": "r²SCAN", "starting_structure": "a measured one from the Crystallography Open Database"}, "values": {"plasma_frequency_eV": 2.93, "rms_fermi_velocity_1e5_m_per_s": 4.66, "resistivity_times_mean_free_path_1e-16_ohm_m2": 28.0, "lowest_plasma_frequency_eV": 2.86, "highest_plasma_frequency_eV": 2.96, "resistivity_times_mean_free_path_along_best_axis_1e-16_ohm_m2": 28.0, "resistivity_times_mean_free_path_along_worst_axis_1e-16_ohm_m2": 28.0}, "ground_state": {"method": "r²SCAN", "program": "dft", "energy_above_hull_meV_per_atom": 0, "magnetic_order": "antiferromagnetic"}, "notes_on_the_results": {"notes": ["The plasma frequency is 2.96 eV in the ab plane and 2.86 along c, with a root mean square of 2.93. On their own k-mesh, these sums have 0.33 states per eV and atom at the Fermi level.", "The remaining notes are on the crystal's structure and ground state.", "Only some starts reach its moments, and DFT often gives such a metal moments that the real one lacks, so this one's may not be real.", "Spin–orbit coupling takes the ground state's density of states at the Fermi level from 0.35 to 0.50 per eV per atom."]}, "run_times": {"this_property": ["r²SCAN single point with band energies, 7 runs (14 atoms, 288 k-points, spin-polarised): from 37 s (bands at 36 k-points) to 2.2 min (bands at 450 k-points) on 16 vCPUs (AMD EPYC), summing to 10 min.", "BoltzTraP2, band interpolation and Boltzmann transport, 4 runs (14 atoms, 30 bands): from 12 s (36 irreducible k-points) to 20 s (450 irreducible k-points) on 4 vCPUs (AMD EPYC), summing to 62 s.", "Together these used 2.8 vCPU-hours."]}}